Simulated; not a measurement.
{"material": "perovskite BaTiO₃, as a (001) film at +3% biaxial strain", "wanted": "its permittivity, soft modes and gap, as a capacitor's dielectric", "series": ["perovskite ATiO₃, as a (001) film at +3% biaxial strain: A changes", "perovskite BaTiO₃, as a (001) film under biaxial strain: the strain changes", "perovskite BaMO₃, as a (001) film at +3% biaxial strain: M changes"], "method": "Plane-wave PAW DFT in VASP 6.6.1 (a patched build, r10), at 0 K and without spin, in a neutral periodic cell, Ba₄Ti₄O₁₂. It has a cutoff of 600 eV, mostly the GW potentials, a correction for Pulay stress, and 16 k-points, moved a quarter of a step off Γ. The learned potential PET-MAD searched for distortions from 34 shaken starts, in 2 orientations, and PBEsol relaxed its lowest 2 minima and went on from the lowest. Each functional relaxed the atoms and the lattice itself, and went on downhill wherever a vibration at Γ was unstable, alone or with a strain, whose stiffness was taken from the learned potential. So only distortions with this cell's period were tried. The film is a bulk cell with no surfaces, which can stretch and shear out of its plane. Its strain is counted from the stress-free cell's lattice in the same functional, made cubic at its own volume, and is positive in tension. Force constants are by central differences: along all 57 directions in PBEsol, and along the soft and polar ones (9 in r²SCAN+rVV10 and 9 in the LDA) in the others, with PBEsol's between the rest. Optical permittivities and Born charges are by perturbation theory, which VASP doesn't have for meta-GGAs. So each permittivity that is labelled r²SCAN+rVV10 has that functional's structure and forces, but PBEsol's optical part and Born charges on that structure. For fields of 1 MV/cm, the atoms are relaxed at fixed strain under the field's forces on their zero-field Born charges, with the symmetry that the field leaves. Gaps are on a finer mesh through Γ. A hybrid's is for the r²SCAN+rVV10 structure, as PBEsol's gap there plus the hybrid's change from it on a coarse mesh. The dielectric-dependent hybrid is PBE0 with its share of exact exchange set to 1 over PBEsol's mean optical permittivity there.", "definitions": "Permittivities are relative and at fixed strain, for one domain with classical ions at 0 K, and have no part from moving walls, hopping defects or carriers. a, b and c are the conventional axes of the ideal perovskite structure, as this cell deforms them. Where it shears them, values along a, b and c are along the three perpendicular directions that lie nearest to them. A mean is a third of the trace. A numerical range is for every force constant being 0.1 eV/Å² stiffer or softer, and a permittivity is given as over a value where a direction that carries a dipole is too flat to resolve. The permittivity between two fields is the change in electric displacement over the change in field, each applied to the relaxed cell. An axis's soft mode is the lowest transverse vibration that gives at least a tenth of the ions' permittivity along it, or else the one that gives most. Where several give about a tenth, a slight change in the forces can change which that is. Even with no strain, a film's plane can split equal vibrations, and so their share. A negative frequency is an imaginary one. A polar distortion is one that allows a polarisation which the ions on their ideal sites wouldn't, and may be only a dopant's off-centring. Shifts are from the nearest ideal sites, less the anions' mean shift. Their polarisation has no part from the electrons, and includes that of the atoms that move around a dopant or vacancy, which isn't ferroelectricity. Space groups hold within 0.012 Å, and coordinations are Hoppe's effective ones. A cell's framework is the bonds of the cations on Ti's sites, up to 1.3 times each one's mean length. The cell counts as its phase while it keeps most of the ideal framework's bonds, gains few others, and keeps roughly its shape, so it may be tilted, distorted, or rebuilt around a dopant.", "known_errors": ["Against measurements, where the first method is judged by marks that were set beforehand. In these checks alone, a cell with any polar distortion counts as having a 1/ε of 0, since none of the measured crystals is ferroelectric.", "1/ε of titanates and KTaO₃ at room temperature, in r²SCAN+rVV10, PBEsol and the LDA: 5 values are off by a mean 46%, 61% and 32%, or with signs −43%, −61% and −12% (mark 20%). That misses. Scored again afterwards, with each polar cell's own permittivity: 5 values are off by a mean 36%, 42% and 32%, or with signs −33%, −41% and −12%.", "1/ε of rutile, titanates and BaZrO₃ under 50 K, in r²SCAN+rVV10, PBEsol and the LDA: 6 values are off by a mean 32%, 49% and 31%, or with signs −27%, −49% and −2.7% (mark 20%). That misses.", "1/ε between undoped oxides or their axes, in r²SCAN+rVV10, PBEsol and the LDA: 20 changes are off by 23%, 24% and 26% of their mean size (mark 50%); the sign is right in 20, 20 and 20 of 20 (mark 80%). That passes. Scored again afterwards, with each polar cell's own permittivity: 20 changes are off by 24%, 26% and 26% of their mean size; the sign is right in 20, 19 and 20 of 20.", "Whether a crystal, alloy or strained film is ferroelectric when cold, in r²SCAN+rVV10, PBEsol and the LDA: it's right in 17, 15 and 17 of 19 (mark 80%). That passes.", "Anatase's soft mode under strain, with no measurement on strained rutile, in r²SCAN+rVV10, PBEsol and the LDA: 3 changes are off by 113%, 121% and 62% of their mean size (mark 50%); the sign is right in 3, 3 and 3 of 3 (mark 100%). That misses.", "SrTiO₃'s permittivity between ±1 MV/cm at room temperature, from a fit that is probably extrapolated, and which of two directions in rutile a field lowers more, in r²SCAN+rVV10, PBEsol and the LDA: 1 value is off by 39%, 54% and 17%, or with signs 39%, 54% and 17% (mark 30%); the sign is right in 1, 1 and 1 of 1 (mark 100%). That misses.", "Undoped oxides' soft modes at room temperature, in r²SCAN+rVV10, PBEsol and the LDA: 11 values are off by a mean 17%, 27% and 15%, or with signs −14%, −27% and −9% (mark 15%). That misses.", "Lattice constants from rutile to RuO₂, IrO₂ and SnO₂, in r²SCAN+rVV10, PBEsol and the LDA: 6 changes are off by 10%, 17% and 16% of their mean size (mark 20%); the sign is right in 6, 6 and 6 of 6 (mark 100%). That passes.", "Undoped oxides' lattice constants at room temperature, in r²SCAN+rVV10, PBEsol and the LDA: 12 values are off by a mean 0.2%, 0.3% and 1.2%, or with signs −0.2%, −0.3% and −1.2% (mark 0.5%). That passes.", "Undoped oxides' optical permittivity, which for the first method is PBEsol's on its structure, in r²SCAN+rVV10, PBEsol and the LDA: 7 values are off by a mean 15%, 16% and 15%, or with signs 15%, 16% and 15% (mark 10%). That misses.", "Undoped oxides' gaps, mostly optical ones, in HSE06, the dielectric-dependent hybrid, r²SCAN+rVV10, PBEsol and the LDA: 18 values are off by a mean 8%, 6%, 29%, 42% and 40%, or with signs −2.6%, 3.0%, −29%, −42% and −40% (mark 10%); 11 changes are off by 38%, 20%, 38%, 48% and 43% of their mean size (mark 50%); the sign is right in 10, 11, 10, 9 and 10 of 11 (mark 80%). That passes.", "A ferroelectric cell's permittivity is that of one frozen domain. So a dopant or strain that makes it more polar can lower it here, and yet raise it at room temperature, by bringing the Curie point nearer. No such permittivity has a check against measurements.", "A finer k-mesh moved a soft mode's force constant by up to 0.1 eV/Å² in rutile, anatase and SrTiO₃, which is about 3% of a permittivity of 100, and 30% of one of 1,000. Equivalent axes can differ by as much. Four cases were repeated whole on finer meshes, which moved their gaps by under 1%.", "In the first 63 repeats in Quantum ESPRESSO, with other potentials, PBEsol's 1/ε differed by a median 3%. Soft crystals differed more: KTaO₃'s permittivity was about 330 here and 2,500 there, and BaO's 109 and 75.", "The learned potential slightly favours polar forms. Of the first 135 cells that were searched again from another seed, two ended lower, by 1 and 4 meV per formula unit. "], "doubts": ["Some of these results are doubtful; see the notes after them."], "static_permittivity_normal_to_the_film": {"r²SCAN+rVV10": 73.8, "PBEsol": 76.1, "LDA": 66.5}, "static_permittivity_along_a_b_c": {"r²SCAN+rVV10": [23.8, 23.8, 73.8], "PBEsol": [26.4, 26.4, 76.1], "LDA": [29.1, 29.1, 66.5]}, "mean_static_permittivity": {"r²SCAN+rVV10": 40.5, "PBEsol": 43.0, "LDA": 41.6}, "principal_static_permittivities": {"r²SCAN+rVV10": [17.9, 29.8, 73.8], "PBEsol": [19.8, 33.1, 76.1], "LDA": [21.9, 36.3, 66.5]}, "optical_permittivity_along_a_b_c": {"PBEsol on the r²SCAN+rVV10 structure": [5.35, 5.35, 5.99], "PBEsol": [5.39, 5.39, 6.02], "LDA": [5.54, 5.54, 6.17]}, "normal to the film": {"static_permittivity's_numerical_range": {"r²SCAN+rVV10": [72.0, 75.8], "PBEsol": [74.1, 78.2], "LDA": [65.1, 68.0]}, "permittivity_between_fields_of_±1_MV_per_cm": {"r²SCAN+rVV10": 70.6, "PBEsol": 72.9, "LDA": 64.9}, "polarisation_gained_in_each_field_uC_per_cm2": {"r²SCAN+rVV10": [6.16, 6.16], "PBEsol": [6.37, 6.37], "LDA": [5.66, 5.66]}, "energy_stored_in_each_field_J_per_cm3": {"r²SCAN+rVV10": [3.01, 3.01], "PBEsol": [3.11, 3.11], "LDA": [2.79, 2.79]}}, "soft_mode_along_a_b_c_per_cm": {"r²SCAN+rVV10": [156, 156, 185], "PBEsol": [143, 143, 158], "LDA": [152, 152, 166]}, "its_share_of_the_ions'_permittivity": {"r²SCAN+rVV10": [0.25, 0.25, 0.93], "PBEsol": [0.28, 0.28, 0.14], "LDA": [0.25, 0.25, 0.13]}, "the_cell's_lowest_and_highest_optical_vibration_per_cm": {"PBEsol": [94, 769]}, "gap_eV": {"r²SCAN+rVV10": 2.83, "PBEsol": 2.41, "LDA": 2.31, "HSE06": 3.97, "dielectric-dependent hybrid": 4.07}, "dielectric-dependent_hybrid's_share_of_exact_exchange": 0.18, "space_group": {"r²SCAN+rVV10": "Amm2, with a polar distortion", "PBEsol": "Amm2, with a polar distortion", "LDA": "Amm2, with a polar distortion"}, "a_b_c_A": {"r²SCAN+rVV10": [4.126, 4.126, 3.897], "PBEsol": [4.11, 4.11, 3.885], "LDA": [4.066, 4.066, 3.856]}, "angles_deg": {"r²SCAN+rVV10": [90.0, 90.0, 90.0], "PBEsol": [90.0, 90.0, 90.0], "LDA": [90.0, 90.0, 90.0]}, "volume_per_formula_unit_A3": {"r²SCAN+rVV10": 66.34, "PBEsol": 65.62, "LDA": 63.77}, "mean_polar_shift_of_Ti_along_a_b_c_A": {"r²SCAN+rVV10": [-0.182, -0.182, 0.0], "PBEsol": [-0.179, -0.179, 0.0], "LDA": [-0.161, -0.161, 0.0]}, "polarisation_of_the_ions'_shifts_by_formal_charges_uC_per_cm2": {"r²SCAN+rVV10": 32.3, "PBEsol": 32.5, "LDA": 29.9}, "mean_angle_at_the_anions_that_join_octahedra_deg": {"r²SCAN+rVV10": 169.9, "PBEsol": 169.8, "LDA": 170.7}, "as_a_film": {"normal_along_a_b_c": [0.0, 0.0, 1.0], "mean_stress_in_the_plane_GPa": {"r²SCAN+rVV10": 3.5, "PBEsol": 3.5, "LDA": 4.7}, "energy_over_the_stress-free_cell_meV_per_formula_unit": {"r²SCAN+rVV10": 40.8, "PBEsol": 40.8, "LDA": 57.2}}, "what_explains_them_in_r²SCAN+rVV10": {"by_element": {"Ba": {"mean_bond_A": 2.854, "shortest_bond_A": 2.762, "coordination": 11.7, "largest_shift_A": 0.15, "mean_PBEsol_born_charge_along_a_b_c_e": [2.84, 2.84, 2.71]}, "Ti": {"mean_bond_A": 1.917, "shortest_bond_A": 1.84, "coordination": 4.5, "largest_shift_A": 0.26, "mean_PBEsol_born_charge_along_a_b_c_e": [5.23, 5.23, 6.71]}, "O": {"largest_shift_A": 0.07, "mean_PBEsol_born_charge_along_a_b_c_e": [-2.69, -2.69, -3.14]}}, "framework's_bonds": {"ideal": 24, "lost": 0, "new": 0}, "valence_edge": {"over_the_mean_potential_at_the_oxygen_cores_eV": 122.13, "elements'_shares": {"O": 0.99}}, "conduction_edge": {"over_the_mean_potential_at_the_oxygen_cores_eV": 124.96, "elements'_shares": {"Ti": 0.9, "O": 0.08}}}, "changes": {"from": "perovskite BaTiO₃, as a (001) film at 0% biaxial strain", "1000 over the static permittivity normal to the film": {"r²SCAN+rVV10": -7.1, "PBEsol": -4.9, "LDA": 4.0, "methods_agree_on_the_sign": "no"}, "1000 over the mean static permittivity": {"r²SCAN+rVV10": 4.4, "PBEsol": 5.6, "LDA": 13.0, "methods_agree_on_the_sign": "yes"}, "the permittivity between fields of ±1 MV/cm normal to the film": {"r²SCAN+rVV10": 18.3, "PBEsol": 8.0, "LDA": -195.1, "methods_agree_on_the_sign": "no"}, "the gap, in eV": {"r²SCAN+rVV10": 0.08, "PBEsol": 0.1, "LDA": 0.18, "HSE06": 0.11, "dielectric-dependent hybrid": 0.2, "methods_agree_on_the_sign": "yes"}}, "a_further_search": "A search three times as long as the first, from another seed, ended no more than 0.5 meV per formula unit lower in PBEsol.", "r²SCAN+rVV10_structure": {"cell_A": [[4.126, 0.0, 3.897], [-4.126, 0.0, 3.897], [0.0, -8.252, 0.0]], "fractional_positions": {"Ba": "0.9939 0.0061 0.5061; 0.9939 0.0061 0.0061; 0.4939 0.5061 0.5061; 0.4939 0.5061 0.0061", "Ti": "0.9850 0.5150 0.7650; 0.9850 0.5150 0.2650; 0.4850 0.0150 0.7650; 0.4850 0.0150 0.2650", "O": "0.0014 0.4986 0.4875; 0.0014 0.4986 0.9875; 0.2625 0.2375 0.7486; 0.5014 0.9986 0.4875; 0.2625 0.2375 0.2486; 0.5014 0.9986 0.9875; 0.2572 0.7428 0.7428; 0.2572 0.7428 0.2428; 0.7572 0.2428 0.7428; 0.7625 0.7375 0.7486; 0.7572 0.2428 0.2428; 0.7625 0.7375 0.2486"}}, "notes_on_the_results": {"doubts": ["In r²SCAN+rVV10, PBEsol and the LDA the cell is polar, so its permittivity may be a frozen ferroelectric's, and far from that at room temperature."]}, "run_times": ["a search with the learned potential PET-MAD, 3 runs (20 atoms): 66 to 113 s each on 16 vCPUs (AMD EPYC).", "PBEsol relaxation in VASP, 12 runs (20 atoms): 155 to 265 s each on 16 vCPUs (AMD EPYC, Intel Xeon).", "PBEsol forces on displaced atoms in VASP, 4 runs (20 atoms): 767 to 1,243 s each on 16 vCPUs (AMD EPYC).", "r²SCAN+rVV10 relaxation in VASP, 2 runs (20 atoms): 628 to 887 s each on 16 vCPUs (AMD EPYC).", "PBEsol permittivity and Born charges by perturbation theory in VASP, 3 runs (20 atoms): 678 to 1,440 s each on 16 vCPUs (AMD EPYC, Intel Xeon).", "r²SCAN+rVV10 forces on displaced atoms in VASP, 4 runs (20 atoms): 716 to 859 s each on 16 vCPUs (AMD EPYC, Intel Xeon).", "r²SCAN+rVV10 relaxation under constant forces in VASP (20 atoms): 1,110 s on 16 vCPUs (AMD EPYC).", "r²SCAN+rVV10 levels on a fine mesh in VASP (20 atoms): 296 s on 16 vCPUs (Intel Xeon).", "PBEsol relaxation under constant forces in VASP (20 atoms): 206 s on 16 vCPUs (AMD EPYC).", "PBEsol levels on a fine mesh in VASP, 3 runs (20 atoms): 146 to 291 s each on 16 vCPUs (AMD EPYC, Intel Xeon).", "LDA relaxation in VASP, 2 runs (20 atoms): 174 to 231 s each on 16 vCPUs (AMD EPYC, Intel Xeon).", "LDA forces on displaced atoms in VASP, 2 runs (20 atoms): 547 to 753 s each on 16 vCPUs (AMD EPYC).", "LDA permittivity and Born charges by perturbation theory in VASP (20 atoms): 670 s on 16 vCPUs (Intel Xeon).", "LDA relaxation under constant forces in VASP (20 atoms): 175 s on 16 vCPUs (AMD EPYC).", "LDA levels on a fine mesh in VASP (20 atoms): 127 s on 16 vCPUs (AMD EPYC).", "HSE06 single point in VASP, 2 runs (20 atoms): 373 to 410 s each on 32 vCPUs (AMD EPYC).", "dielectric-dependent hybrid single point in VASP (20 atoms): 326 s on 32 vCPUs (AMD EPYC)."]}